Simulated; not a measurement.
{"formula": "Na2LiNpI6", "space_group": "R3", "property": "relaxed structure and formation energy", "method": {"name": "r²SCAN+rVV10", "program": "dft", "known_error": "On compounds of Pa to Cm in our tests, with or without rVV10, it missed over 50 measured formation enthalpies by 0.07 to 0.08 eV per atom and 147 volumes by 2.2% on average. Its competing phases and elements may have used any of our builds."}, "notes": ["A learned potential took the relaxation's first steps, and DFT finished it. No distortion of lower symmetry was looked for, except any that an order of spins or orbitals brings, so the crystal may be unstable against one.", "The values with spin–orbit coupling rest on a further run, with no atom moved and the spins started along c. All the others leave it out. With Pa to Cm we haven't tested the coupling's effect on the formation energy against measurement, and it can differ much between functionals and between programs.", "In our tests the cohesive energies of Th to Cm missed by up to 1 eV per atom.", "A label such as Na1 counts that element's sites, in the structure's order.", "The formation energy is relative to bcc Na, bcc Li, α-Np and solid I₂.", "Our list of phases has no other structure of this formula, so none was compared.", "A partly filled 5f shell has several states in r²SCAN, and a calculation can end in one that is up to 0.1 eV per atom above the lowest, with another gap and another ranking of the magnetic orders.", "The moments on neptunium are the spins alone, without the orbital moment, which opposes the spin and is usually as large or larger. The real moments on neptunium, and their order, may be quite different, or they may vanish.", "Neptunium has no stable isotope, so this crystal is radioactive.", "r²SCAN+rVV10 can choose the wrong magnetic order, or give one to a crystal that really has none."], "caution": "Some of these results are doubtful; see the notes after them.", "structure": {"cell": {"a": 7.741, "c": 21.422}, "sites": [["Na", "3a", 0, 0, 0], ["Na", "3a", 0, 0, 0.497], ["Li", "3a", 0, 0, 0.1896], ["Np", "3a", 0, 0, 0.6838], ["I", "9b", 0.0221, 0.6844, 0.261], ["I", "9b", 0.0314, 0.345, 0.7657]], "relaxed_in": "r²SCAN+rVV10", "before_relaxation": {"source": "a calculated one from the Alexandria database", "space_group": "R3", "cell": {"a": 7.896, "c": 21.651}, "sites": [["Na", "3a", 0, 0, 0], ["Na", "3a", 0, 0, 0.4967], ["Li", "3a", 0, 0, 0.1926], ["Np", "3a", 0, 0, 0.6869], ["I", "9b", 0.0326, 0.6917, 0.2647], ["I", "9b", 0.0391, 0.3427, 0.7684]]}}, "values": {"formation_energy_eV_per_atom": -1.395, "energy_above_hull_meV_per_atom": 37, "cohesive_energy_eV_per_atom": 3.15, "band_gap_eV": 1.82, "gap_is_direct": false, "least_direct_gap_eV": 1.84, "density_g_per_cm3": 4.71, "volume_Å3_per_atom": 37.06, "magnetic_order": "ferromagnetic", "kind_of_order_is_decided_in_this_method": false, "net_moment_μB_per_formula_unit": 4.0, "formation_energy_with_spin_orbit_eV_per_atom": -1.358, "band_gap_with_spin_orbit_eV": 1.76, "dimensions_of_bonding": 3, "is_polar": true, "nearest_neighbours_Å": {"Li–I": 2.96, "Np–I": 3.1, "Na–I": 3.11}, "neighbours": {"Na1": "6 I (3 at 3.14 and 3 at 3.22 Å) [NaI₆ octahedron, angles 81 to 98°]", "Na2": "6 I (3 at 3.11 and 3 at 3.24 Å) [NaI₆ octahedron, angles 83 to 102°]", "Li": "6 I (3 at 2.96 and 3 at 3.10 Å) [LiI₆ octahedron, angles 85 to 96°]", "Np": "6 I (3 at 3.10 and 3 at 3.14 Å) [NpI₆ octahedron]", "I1": "1 Li at 2.96 Å, 1 Np at 3.14 Å and 2 Na at 3.14 and 3.24 Å", "I2": "1 Li at 3.10 Å, 1 Np at 3.10 Å and 2 Na at 3.11 and 3.22 Å"}, "lowest_mixture_of_other_formulas": [{"formula": "NaI", "space_group": "Fm-3m", "share_of_atoms": 0.4, "formation_energy_eV_per_atom": -1.472, "structure_is_from": "the Materials Project"}, {"formula": "NpI3", "space_group": "Cmcm", "share_of_atoms": 0.4, "formation_energy_eV_per_atom": -1.425, "structure_is_from": "the Materials Project"}, {"formula": "LiI", "space_group": "Fm-3m", "share_of_atoms": 0.2, "formation_energy_eV_per_atom": -1.365, "structure_is_from": "the Materials Project"}], "energy_above_that_mixture_meV_per_atom": 37}, "notes_on_the_results": {"notes": ["The hull is built from a list of measured and predicted phases of these elements, in the same method. Most of those were relaxed by a learned potential and then loosely by DFT, which in a few left the potential's cell as it was. Where a further search of such a phase's structure and magnetic order ended lower and lowers the hull, that result counts.", "Through its 6 I, Na1 shares a face with 1 Li, edges with 3 Np, and corners with 6 Na (Na–I–Na 128 to 129°) and 3 Li. Through its 6 I, Na2 shares a face with 1 Np, edges with 3 Li, and corners with 6 Na (Na–I–Na 128 to 129°) and 3 Np. Through its 6 I, Li shares a face with 1 Na, edges with 3 Na, and corners with 3 Na and 6 Np. Through its 6 I, Np shares a face with 1 Na, edges with 3 Na, and corners with 3 Na and 6 Li.", "The magnetic order is undecided, since the lowest states are too close to rank with confidence. The spins lie 7.7 Å or more apart and hardly couple, so they would be paramagnetic at all but the lowest temperatures.", "The band gap is indirect, from Γ to the zone-boundary point k = (0, 0, 1.5). Both edges of the gap belong to the majority spin. The least direct gap within one spin lies at Γ. r²SCAN puts the filled 5f levels of neptunium too high and the empty ones too low, so the real gap may be much wider than r²SCAN's, as it was by 1.5 to 2 eV in our tests of three dioxides. Here k is in the reciprocal axes of the conventional cell."]}, "run_times": {"relaxation_and_ground_state": ["The learned potential PET-OMat, first guess at the structure, which DFT may not use (10 atoms): 11 s on 4 vCPUs (AMD EPYC).", "r²SCAN+rVV10 single point, 3 runs (10 atoms, spin-polarised): from 55 s (3×3×3 k-mesh, light settings) to 2.0 min (3×3×3 k-mesh) on 4 vCPUs (Intel Xeon), summing to 3.9 min.", "r²SCAN+rVV10 single point, 3 runs (20 atoms, 16 k-points, spin-polarised, light settings): 29 to 54 s each on 16 vCPUs (Intel Xeon), summing to 2.1 min.", "r²SCAN+rVV10 relaxation, 4 runs (spin-polarised): from 1.9 min (10 atoms, 128 k-points, 2 steps) to 7.6 min (20 atoms, 64 k-points, 2 steps) on 16 vCPUs (Intel Xeon), summing to 15 min.", "r²SCAN+rVV10 single point with band energies, 2 runs (10 atoms, 128 k-points, spin-polarised): 49 s (bands at 52 k-points) and 2.1 min (bands at 8 k-points) on 16 vCPUs.", "r²SCAN+rVV10 single point with band energies (10 atoms, 16 k-points, bands at 12 k-points, spin-polarised): 2.5 min on 4 vCPUs (Intel Xeon).", "r²SCAN+rVV10+SOC single point with band energies (10 atoms, 16 k-points, bands at 12 k-points): 3.2 min on 16 vCPUs (Intel Xeon).", "Together these used 6.6 vCPU-hours."]}}